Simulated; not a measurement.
{"formula": "YSbO4", "space_group": "I4_1/a", "property": "relaxed structure and formation energy", "method": {"name": "r²SCAN", "program": "dft", "known_error": "On oxides and halides in our tests, it missed measured formation enthalpies by 0.07 eV per atom and volumes by 1% on average. Its competing phases and elements may have used any of our builds. Put on one zero, their energies agreed within 0.13 meV per atom in nine of ten, but about one magnetic run in fifty ended in another state."}, "notes": ["A learned potential took the relaxation's first steps, and DFT finished it. No distortion of lower symmetry was looked for, except any that an order of spins or orbitals brings, so the crystal may be unstable against one.", "The values with spin–orbit coupling rest on a further run, with no atom moved. All the others leave it out.", "The hull is built from a list of measured and predicted phases of these elements, in the same method. Most of those were relaxed by a learned potential and then loosely by DFT, which in a few left the potential's cell as it was.", "In our tests the cohesive energies of 22 transition metals missed by 0.4 eV per atom on average, and a compound carries its elements' errors in proportion.", "The formation energy is relative to hcp Y (ferromagnetic in r²SCAN, unlike the real metal; the moments lower that metal by about 40 meV per Y atom), rhombohedral Sb and O₂ molecules.", "The gap in r²SCAN is typically 20 to 30% too narrow, by our tests."], "structure": {"origin_choice": 2, "cell": {"a": 5.212, "c": 11.11}, "sites": [["Y", "4a", 0, 0.25, 0.125], ["Sb", "4b", 0, 0.25, 0.625], ["O", "16f", 0.1805, 0.0034, 0.2864]], "relaxed_in": "r²SCAN", "before_relaxation": {"source": "a calculated one from the Alexandria database", "space_group": "I4_1/a", "origin_choice": 2, "cell": {"a": 5.266, "c": 11.23}, "sites": [["Y", "4a", 0, 0.25, 0.125], ["Sb", "4b", 0, 0.25, 0.625], ["O", "16f", 0.1825, 0.0035, 0.2858]]}}, "values": {"formation_energy_eV_per_atom": -2.574, "energy_above_hull_meV_per_atom": 55, "cohesive_energy_eV_per_atom": 5.58, "band_gap_eV": 3.31, "gap_is_direct": false, "least_direct_gap_eV": 3.33, "density_g_per_cm3": 6.04, "volume_Å3_per_atom": 12.58, "magnetic_order": "none", "formation_energy_with_spin_orbit_eV_per_atom": -2.569, "band_gap_with_spin_orbit_eV": 3.32, "least_direct_gap_with_spin_orbit_eV": 3.33, "dimensions_of_bonding": 3, "is_polar": false, "nearest_neighbours_Å": {"Sb–O": 1.9, "Y–O": 2.32}, "neighbours": {"Y": "8 O (4 at 2.32 and 4 at 2.40 Å) [YO₈ triangular dodecahedron]", "Sb": "4 O at 1.90 Å [SbO₄ tetrahedron, angles 106 to 118°]", "O": "1 Sb at 1.90 Å and 2 Y at 2.32 and 2.40 Å"}, "shortest_distances_of_other_pairs_Å": {"Y–Sb": 3.69, "Y–Y": 3.81, "Sb–Sb": 3.81}, "lowest_mixture_of_other_formulas": [{"formula": "YSb3O9", "space_group": "P2_1/m", "share_of_atoms": 0.542, "formation_energy_eV_per_atom": -1.992, "structure_is_by_analogy": true}, {"formula": "Y3SbO7", "space_group": "Cmcm", "share_of_atoms": 0.458, "formation_energy_eV_per_atom": -3.247, "structure_is_from": "the Materials Project"}], "energy_above_that_mixture_meV_per_atom": -7}, "notes_on_the_results": {"notes": ["Through its 8 O, Y shares edges with 4 Y, and corners with 8 Sb. Through its 4 O, Sb shares corners with 8 Y.", "The crystal lies 55 meV per atom above another structure of this formula, one from the Materials Project in space group P-1. That structure has a formation energy of −2.629 eV per atom and 12.5 Å³ per atom, and is listed with 24 atoms in its primitive cell. On its own mesh of k-points, that structure's gap is 3.3 eV in r²SCAN.", "No moments survive from a start with parallel spins.", "The band gap is indirect, from the zone-boundary point k = (0, 0, 1) to Γ. The least direct gap lies at Γ. Here k is in the reciprocal axes of the conventional cell."]}, "run_times": {"relaxation_and_ground_state": ["The learned potential PET-MAD, first guess at the structure, which DFT may not use (12 atoms): 14 s on 4 vCPUs (AMD EPYC).", "r²SCAN single point, 3 runs (12 atoms): from 7 s (36 k-points) to 18 s (245 k-points) on 4 vCPUs (Intel Xeon), summing to 36 s.", "r²SCAN relaxation (12 atoms, 75 k-points, 5 steps): 13 s on 4 vCPUs (Intel Xeon).", "r²SCAN single point with band energies, 2 runs (12 atoms, 75 k-points): 8 s (bands at 16 k-points) and 15 s (bands at 81 k-points) on 4 vCPUs (Intel Xeon).", "r²SCAN+SOC single point with band energies (12 atoms, 36 k-points, bands at 10 k-points): 14 s on 4 vCPUs (Intel Xeon).", "Together these used 6.7 vCPU-minutes."]}}